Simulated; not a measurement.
{"formula": "Zr2Se", "space_group": "P6_3/mmc", "property": "relaxed structure and formation energy", "method": {"name": "r²SCAN", "program": "dft", "known_error": "On compounds other than oxides and halides in our tests, it missed measured formation enthalpies by 0.06 eV per atom and volumes by 1.6% on average. Its competing phases and elements may have used any of our builds. Put on one zero, their energies agreed within 0.13 meV per atom in nine of ten, but about one magnetic run in fifty ended in another state."}, "notes": ["A learned potential took the relaxation's first steps, and DFT finished it. No distortion of lower symmetry was looked for, except any that an order of spins or orbitals brings, so the crystal may be unstable against one.", "The hull is built from a list of measured and predicted phases of these elements, in the same method. Most of those were relaxed by a learned potential and then loosely by DFT, which in a few left the potential's cell as it was.", "In our tests the cohesive energies of 22 transition metals missed by 0.4 eV per atom on average, and a compound carries its elements' errors in proportion.", "The states at the Fermi level are averaged over about 0.1 eV.", "The formation energy is relative to ω-Zr (lower in r²SCAN than its usual form) and trigonal Se."], "structure": {"cell": {"a": 3.511, "c": 12.332}, "sites": [["Zr", "4f", "1/3", "2/3", 0.0963], ["Se", "2b", 0, 0, 0.25]], "relaxed_in": "r²SCAN", "before_relaxation": {"source": "a calculated one from the Alexandria database", "space_group": "P6_3/mmc", "cell": {"a": 3.504, "c": 12.422}, "sites": [["Zr", "4f", "1/3", "2/3", 0.0963], ["Se", "2b", 0, 0, 0.25]]}}, "values": {"formation_energy_eV_per_atom": -1.016, "energy_above_hull_meV_per_atom": 41, "cohesive_energy_eV_per_atom": 5.65, "band_gap_eV": 0.0, "states_at_fermi_level_per_eV_per_atom": 0.47, "unenhanced_sommerfeld_coefficient_mJ_per_K2_per_mol_of_atoms": 1.1, "density_g_per_cm3": 6.6, "volume_Å3_per_atom": 21.94, "magnetic_order": "none", "dimensions_of_bonding": 3, "is_polar": false, "nearest_neighbours_Å": {"Zr–Se": 2.78}, "neighbours": {"Zr": "3 Se at 2.78 Å and 10 Zr (3 at 3.12, 6 at 3.51 and 1 at 3.79 Å)", "Se": "6 Zr at 2.78 Å [SeZr₆ trigonal prism]"}, "lowest_mixture_of_other_formulas": [{"formula": "Zr8Se3", "space_group": "C2/m", "share_of_atoms": 0.733, "formation_energy_eV_per_atom": -0.858, "structure_is_by_analogy": true}, {"formula": "ZrSe", "space_group": "P-6m2", "share_of_atoms": 0.267, "formation_energy_eV_per_atom": -1.554, "structure_is_from": "the Materials Project"}], "energy_above_that_mixture_meV_per_atom": 27}, "measured": ["Measured on Zr2Se (Pnnm): volume 19.98 Å³/atom (diffraction).", "Measured on Zr2Se (Pnnm): volume 19.91 Å³/atom (diffraction)."], "notes_on_the_results": {"notes": ["Through its 3 Se, Zr shares a face with 1 Zr, and corners with 12 Zr (Zr–Se–Zr 78 to 137°).", "The crystal lies 41 meV per atom above another structure of this formula, a measured one (COD 2107069) in space group Pnnm. That structure has a formation energy of −1.058 eV per atom and 20.3 Å³ per atom, and is listed with 36 atoms in its primitive cell. On its own mesh of k-points, that structure's gap is zero in r²SCAN.", "The relaxed crystal is itself among the listed phases, one built by analogy with a form of Hf₂Se.", "No lower state came from starting with parallel spins."]}, "run_times": {"relaxation_and_ground_state": ["The learned potential PET-MAD, first guess at the structure, which DFT may not use (6 atoms): 13 s on 4 vCPUs (AMD EPYC).", "r²SCAN single point, 5 runs (6 atoms): from 5 s (300 k-points, light settings) to 9 s (784 k-points) on 4 vCPUs (AMD EPYC), summing to 38 s.", "r²SCAN relaxation (6 atoms, 363 k-points, 6 steps): 13 s on 4 vCPUs (AMD EPYC).", "r²SCAN relaxation (6 atoms, 784 k-points, 4 steps): 7 s on 16 vCPUs (AMD EPYC).", "r²SCAN single point with band energies (6 atoms, 484 k-points, bands at 180 k-points): 13 s on 4 vCPUs (AMD EPYC).", "Together these used 7.0 vCPU-minutes."]}}